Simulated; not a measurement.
{"formula": "Tl3VCl6", "space_group": "P2_1/c", "property": "Bader charges", "method": {"name": "r²SCAN+U+rVV10 (U = 1 eV on V), with Bader's analysis of the density", "program": "our DFT code", "known_error": "In our tests on over 100 crystals, our DFT code's and VASP's mean charges of an element differed by 0.01 e in the median, and by about 0.3 e at most, in perchlorates, where our DFT code's match a calculation with all the electrons."}, "notes": ["A Bader charge is not an oxidation state: in a salt it's usually smaller, and in an alloy it also counts how the atoms share the space.", "Our own script averages the atoms' charges, and gives any maximum of the density on a bond between two like atoms of a non-metal or metalloid to those atoms.", "The values leave out spin–orbit coupling.", "The remaining notes are on the crystal's structure and ground state.", "In our tests on five chlorides and bromides, the gap in r²SCAN with a U was up to 1.5 eV too narrow.", "r²SCAN+U+rVV10 can choose the wrong magnetic order, or give one to a crystal that really has none."], "caution": "The crystal's structure or ground state is in some doubt; see the notes after the results.", "structure": {"cell": {"a": 6.808, "b": 8.02, "c": 11.843, "beta": 120.17}, "sites": [["Tl", "2a", 0, 0, 0], ["Tl", "4e", 0.2012, 0.084, 0.7486], ["V", "2d", 0.5, 0, 0.5], ["Cl", "4e", 0.1689, 0.1483, 0.4673], ["Cl", "4e", 0.2944, 0.7422, 0.4362], ["Cl", "4e", 0.4006, 0.0532, 0.2784]], "relaxed_in": "r²SCAN+U+rVV10 (U = 1 eV on V)", "starting_structure": "a calculated one from the Alexandria database"}, "values": {"mean_charges_e": {"Tl": 0.76, "V": 1.79, "Cl": -0.68}, "mean_basin_volumes_Å3": {"Tl": 30.4, "V": 9.4, "Cl": 29.7}}, "ground_state": {"method": "r²SCAN+U+rVV10", "program": "our DFT code", "energy_above_hull_meV_per_atom": 19, "magnetic_order": "ferromagnetic", "kind_of_order_is_decided_in_this_method": false}, "notes_on_the_results": {"notes": ["The remaining notes are on the crystal's structure and ground state.", "The magnetic order is undecided, since the lowest states are too close to rank with confidence.", "The gap depends on the order: in r²SCAN+U+rVV10 and on the same k-points, another state, with opposed spins and no net moment, has a gap that is 0.17 eV wider."]}, "run_times": {"this_property": ["Our DFT code, r²SCAN+U+rVV10 single point with Bader charges (20 atoms, 72 k-points, spin-polarised): 30 s on 16 vCPUs (AMD EPYC)."]}}